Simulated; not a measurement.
{"formula": "Sr4N2ICl", "space_group": "R-3m", "property": "spin–orbit splittings at the band edges", "method": {"name": "r²SCAN with spin–orbit coupling", "program": "dft", "known_error": "In our tests on 11 semiconductors with no atom heavier than tellurium, r²SCAN's split-off energies were typically 5% under the measured ones (in Carrier and Wei, arXiv:cond-mat/0403409), while its gaps are usually too narrow, and its spin splittings have had only one test against measurement (Sakano et al., arXiv:1205.3005)."}, "notes": ["The bands, and so the gap, were made self-consistent with spin–orbit coupling, with no atom moved.", "The crystal has an inversion, which with time reversal keeps every level twofold, so no band's spins are split.", "Coordinates of k are in the reciprocal axes of the conventional cell.", "The remaining notes are on the crystal's structure and ground state.", "The gap in r²SCAN+rVV10 is typically 20 to 30% too narrow, by our tests."], "structure": {"cell": {"a": 3.935, "c": 44.026}, "sites": [["Sr", "6c", 0, 0, 0.1182], ["Sr", "6c", 0, 0, 0.3914], ["N", "6c", 0, 0, 0.2451], ["I", "3a", 0, 0, 0], ["Cl", "3b", 0, 0, 0.5]], "relaxed_in": "r²SCAN+rVV10", "starting_structure": "a calculated one, made by putting other elements into a structure from the Materials Project or the Crystallography Open Database and relaxing it with the learned potential PET-OMat"}, "values": {"r²SCAN_gap_without_the_coupling_eV": 2.21, "r²SCAN_gap_with_the_coupling_eV": 2.19, "valence_top_at": "zone-boundary point k = (0, 0.5, 1)", "conduction_bottom_at": "zone-boundary point k = (0, 0.5, 1)", "valence_spin_splitting_meV": 0, "valence_spin_splitting_coefficient_α_eV_Å": 0, "conduction_spin_splitting_meV": 0, "conduction_spin_splitting_coefficient_α_eV_Å": 0}, "ground_state": {"method": "r²SCAN+rVV10", "program": "dft", "energy_above_hull_meV_per_atom": 4, "magnetic_order": "none"}, "notes_on_the_results": {"notes": ["Without the coupling, neither edge is a threefold level that lies clear of the other bands, so no split-off energy is given."]}, "run_times": {"this_property": ["r²SCAN single point, 2 runs (8 atoms): 6 s (64 k-points) and 15 s (200 k-points) on 4 vCPUs (Intel Xeon).", "r²SCAN single point with band energies, 3 runs (8 atoms, 64 k-points): from 10 s (bands at 37 k-points) to 12 s (bands at 51 k-points) on 4 vCPUs (Intel Xeon), summing to 33 s.", "r²SCAN+SOC single point with band energies (8 atoms, 64 k-points, with a search for the band edges over many further k-points): 16 s on 16 vCPUs (Intel Xeon).", "Together these used 7.9 vCPU-minutes."]}}